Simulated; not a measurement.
{"formula": "Al4VO7", "space_group": "Cmcm", "property": "electric field gradients and quadrupole couplings", "method": {"name": "r²SCAN+U (U = 1 eV on V)", "program": "dft", "known_error": "In our tests on 74 crystals, none a known magnet or with a U, 83 quadrupole couplings lay typically 10% from the measured ones, but small ones can be far off, and in four salts with nearly degenerate d orbitals Fe's Mössbauer splittings were mostly 1.6 to 3 times too large."}, "notes": ["The gradients are for atoms at rest. Vzz is the tensor's principal value of largest size. A coupling is the size of eQVzz/h, for the isotope's tabulated quadrupole moment Q (Stone, IAEA, INDC(NDS)-0833, 2021). A site's number counts its element's sites in the structure's order.", "The gradients are those of the magnetic state, whose order, uneven filling of the orbitals or slight distortion can give a site a gradient or an asymmetry that the structure's symmetry forbids. Where it makes a site's atoms differ, the largest is given. An NQR line leaves out the hyperfine field of that order, which would split it.", "The remaining notes are on the crystal's structure and ground state.", "In our tests on oxides, the gap in r²SCAN with a U missed measured ones by 0.5 eV on average, and was about as often too wide as too narrow.", "r²SCAN+U can choose the wrong magnetic order, or give one to a crystal that really has none."], "caution": "The crystal's structure or ground state is in some doubt; see the notes after the results.", "values": {"sites": {"Al1": {"Vzz_1e21_V_per_m2": -1.58, "asymmetry": 0.14, "Vzz_axis": "along b", "isotope": "27Al", "quadrupole_coupling_size_MHz": 5.61, "highest_NQR_line_MHz": 1.68}, "Al2": {"Vzz_1e21_V_per_m2": 1.29, "asymmetry": 0.67, "Vzz_axis": "towards a neighbouring O", "isotope": "27Al", "quadrupole_coupling_size_MHz": 4.59, "highest_NQR_line_MHz": 1.28}, "V": {"Vzz_1e21_V_per_m2": 5.21, "asymmetry": 0.4, "isotope": "51V", "quadrupole_coupling_size_MHz": 6.56, "highest_NQR_line_MHz": 1.38}, "O1": {"Vzz_1e21_V_per_m2": -5.22, "asymmetry": 0.04, "isotope": "17O", "quadrupole_coupling_size_MHz": 3.23, "highest_NQR_line_MHz": 0.968}, "O2": {"Vzz_1e21_V_per_m2": -5.85, "asymmetry": 0.02, "isotope": "17O", "quadrupole_coupling_size_MHz": 3.62, "highest_NQR_line_MHz": 1.09}, "O3": {"Vzz_1e21_V_per_m2": -3.84, "asymmetry": 0.2, "isotope": "17O", "quadrupole_coupling_size_MHz": 2.38, "highest_NQR_line_MHz": 0.708}}}, "structure": {"cell": {"a": 12.802, "b": 7.168, "c": 5.991}, "sites": [["Al", "8e", 0.1948, 0, 0], ["Al", "8g", 0.1126, 0.3424, 0.25], ["V", "4c", 0, 0.771, 0.25], ["O", "4c", 0, 0.4787, 0.25], ["O", "8g", 0.2294, 0.4812, 0.25], ["O", "16h", 0.1168, 0.199, 0.0134]], "relaxed_in": "r²SCAN+U (U = 1 eV on V)", "starting_structure": "a calculated one from the Alexandria database"}, "ground_state": {"method": "r²SCAN+U", "program": "dft", "energy_above_hull_meV_per_atom": 103, "magnetic_order": "antiferromagnetic"}, "notes_on_the_results": {"notes": ["By Löwdin's projections, Al1's p orbital along the axis of Vzz holds 0.40 electrons, and the two across it 0.39 each on average; Al2's p orbital along the axis of Vzz holds 0.40 electrons, and the two across it 0.40 each on average. These counts move charge from anions to cations, so they compare only between sites with like neighbours, and to about 0.03 electron. In our tests an imbalance of under 0.2 electron followed the gradient poorly.", "The remaining notes are on the crystal's structure and ground state.", "The lowest calculated mixture of competing phases rests on the fitted energy of V, with which that metal's compounds are usually off by 0.1 eV for each of its atoms, and seldom by over 0.3. Alloys and other metal-rich compounds of V are left out in r²SCAN+U, and one of them might lower the mixture."]}, "run_times": {"this_property": ["r²SCAN+U single point with electric field gradients (24 atoms, 160 k-points, spin-polarised): 29 s on 16 vCPUs (AMD EPYC).", "r²SCAN+U single point (24 atoms, 160 k-points, spin-polarised): 33 s on 16 vCPUs (AMD EPYC).", "Together these used 17 vCPU-minutes."]}}